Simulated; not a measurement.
{"formula": "Fr4BeBi2", "space_group": "R-3m", "property": "refractive index and optical absorption", "method": {"name": "r²SCAN with spin–orbit coupling, by independent particles, with the shift that would give HSE06's gap without the coupling, and without excitons, local fields or phonons", "program": "dft", "known_error": "In our tests it missed 15 measured gaps of compounds of Tl, Pb or Bi by 0.4 eV on average, mostly too low, and eight refractive indices were 4% too high."}, "notes": ["Each transition is smeared by 0.1 eV, which limits how well an onset is placed.", "The remaining notes are on the crystal's structure and ground state.", "Nearly all the compounds of Fr from which the hull is built are copies of like elements' compounds, so a missing competing phase is likelier than usual.", "The ground state's two gaps alone don't show whether spin–orbit coupling has inverted the bands.", "Without spin–orbit coupling, the gap in r²SCAN+rVV10 of a compound of Pb, Bi or Po can be far wider than the real one, as it is in PbTe and Bi₂Te₃.", "With spin–orbit coupling a gap in r²SCAN+rVV10 is usually too narrow, unless the bands are inverted, so it needn't be nearer the real one than the gap without."], "structure": {"cell": {"a": 6.574, "c": 29.988}, "sites": [["Fr", "6c", 0, 0, 0.2085], ["Fr", "6c", 0, 0, 0.3641], ["Be", "3a", 0, 0, 0], ["Bi", "6c", 0, 0, 0.0782]], "relaxed_in": "r²SCAN+rVV10", "starting_structure": "a guess, made by putting other elements into a structure that a learned potential had relaxed, and scaling its cell"}, "values": {"refractive_index_at_long_wavelengths": 2.54, "electronic_permittivity": 6.46, "refractive_index_at_589_nm": 3.02, "refractive_index_at_589_nm_by_polarisation": {"across c": 2.7, "along c": 3.57}, "birefringence_at_long_wavelengths": 0.293, "birefringence_at_589_nm": 0.869, "abbe_number": null, "onset_of_direct_absorption_at_1_per_μm_eV": 1.32, "onset_above_band_gap_eV": 0.76, "onset_of_direct_absorption_at_10_per_μm_eV": 1.71, "direct_absorption_at_589_nm_per_μm": 14, "efficiency_of_an_ideal_solar_cell_0.5_μm_thick_by_direct_absorption_percent": 9.8}, "ground_state": {"method": "r²SCAN+rVV10", "program": "dft", "energy_above_hull_meV_per_atom": 37, "magnetic_order": "none"}, "notes_on_the_results": {"notes": ["Every transition is moved up by 0.13 eV, which without the coupling would make the least direct gap 1.01 eV, as in HSE06. The coupling narrows r²SCAN's least direct gap by 0.43 eV, to 0.44 eV, which the shift makes 0.57 eV. It narrows r²SCAN's band gap by 0.20 eV, and the same change turns the 0.76 eV in HSE06 into 0.56 eV.", "Direct absorption that is under 1 per μm, but can still matter in a thick piece, begins at the least direct gap of 0.57 eV.", "The polarisations' onsets lie close together: their spread, from where one reaches 1 per μm to where all do, is 0.05 eV.", "Up to 8 eV, the mean ε₂, smoothed by 0.1 eV, has peaks of 7.8 at 2.9 eV and 4.4 at 5.1 eV.", "Light of 589 nm lies above the direct gap, so the index there is the real part of a complex one, which we haven't tested and which can change fast with the wavelength. The mean index doesn't rise from 656 nm to 486, where it is 2.95 and 2.93, so it has no Abbe number.", "Sunlight (AM1.5G) offers 64.3 mA/cm² above the band gap of 0.56 eV, of which a film 500 nm thick on a mirror, with no reflection at its front, absorbs 37.8. With only the radiative loss of a perfect absorber with that gap, a film's efficiency would be 9.8%.", "Without the coupling, by the same functional and shift, absorption would reach 1 per μm at 1.64 eV, which is 0.88 eV above its band gap of 0.76 eV; the spread between polarisations would be 0.14 eV; at 589 nm the absorption would be 10 per μm and the index 3.24; a film's efficiency would be 11.2%."]}, "run_times": {"this_property": ["r²SCAN single point, 2 runs (7 atoms): 14 s (36 k-points) and 24 s (108 k-points) on 4 vCPUs (Intel Xeon).", "r²SCAN single point with band energies, 3 runs (7 atoms, 108 k-points): from 22 s (bands at 11 k-points) to 44 s (bands at 51 k-points) on 4 vCPUs (Intel Xeon), summing to 90 s.", "HSE06 single point with band energies (7 atoms, 49 k-points, bands at 3 k-points): 20 s on 32 vCPUs (Intel Xeon).", "r²SCAN+SOC single point with band energies (7 atoms, 49 k-points, with a search for the band edges over many further k-points): 3.6 min on 16 vCPUs (Intel Xeon).", "r²SCAN+SOC ground state and band symmetries (7 atoms, 4×4×4 k-mesh): 73 s on 16 vCPUs (Intel Xeon).", "r²SCAN+SOC single point with independent-particle optics (7 atoms, 108 k-points, 2,916-point k-mesh for the optics, 122 empty bands): 29 min on 32 vCPUs (Intel Xeon).", "r²SCAN single point with independent-particle optics (7 atoms, 108 k-points, 2,916-point k-mesh for the optics, 61 empty bands): 3.1 min on 16 vCPUs (Intel Xeon).", "r²SCAN single point with independent-particle optics (7 atoms, 108 k-points, 61 empty bands, k·p interpolation between the k-points): 24 min on 4 vCPUs (Intel Xeon).", "Together these used 20 vCPU-hours."]}}